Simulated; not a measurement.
{"formula": "MnCu4Au", "space_group": "F-43m", "property": "Bader charges", "method": {"name": "r²SCAN, with Bader's analysis of the density", "program": "our DFT code", "known_error": "In our tests on over 100 crystals, our DFT code's and VASP's mean charges of an element differed by 0.01 e in the median, and by about 0.3 e at most, in perchlorates, where our DFT code's match a calculation with all the electrons."}, "notes": ["A Bader charge is not an oxidation state: in a salt it's usually smaller, and in an alloy it also counts how the atoms share the space.", "Our own script averages the atoms' charges, and gives any maximum of the density on a bond between two like atoms of a non-metal or metalloid to those atoms.", "Electrons between the atoms, as in an electride, count as an atom's unless the density has a maximum there.", "The values leave out spin–orbit coupling.", "The remaining notes are on the crystal's structure and ground state.", "r²SCAN can give a metal moments that are too large, or that the real one lacks, and can choose the wrong order."], "caution": "The crystal's structure or ground state is in some doubt; see the notes after the results.", "structure": {"cell": {"a": 6.818}, "sites": [["Mn", "4a", 0, 0, 0], ["Cu", "16e", 0.6251, 0.6251, 0.6251], ["Au", "4c", 0.25, 0.25, 0.25]], "relaxed_in": "r²SCAN", "starting_structure": "a calculated one from the Alexandria database"}, "values": {"mean_charges_e": {"Mn": 0.94, "Cu": -0.07, "Au": -0.64}, "mean_basin_volumes_Å3": {"Mn": 11.8, "Cu": 11.9, "Au": 20.0}}, "ground_state": {"method": "r²SCAN", "program": "our DFT code", "energy_above_hull_meV_per_atom": 58, "magnetic_order": "antiferromagnetic"}, "notes_on_the_results": {"notes": ["The remaining notes are on the crystal's structure and ground state.", "In its magnetic order, a distortion strains the crystal by up to 0.2% and shifts atoms by up to 0.03 Å, which is averaged out in the structure that is given."]}, "run_times": {"this_property": ["Our DFT code, r²SCAN single point with Bader charges (24 atoms, 432 k-points, spin-polarised): 2.4 min on 16 vCPUs (Intel Xeon)."]}}